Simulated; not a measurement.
{"formula": "CrN", "space_group": "Pmmn", "property": "the optical frequencies, with the atoms that move in each", "method": {"name": "lattice dynamics at Γ, starting from the crystal as relaxed in BEEF-vdW", "program": "VASP 6.6.1", "run_in": "BEEF-vdW", "as_run": ["VASP calculated the vibrations at Γ from displacements in BEEF-vdW, for the relaxed crystal, in its magnetic order."], "in_general": "The harmonic frequencies at the zone centre of the primitive cell are calculated in the ground state's own method and magnetic order, for a metal or an insulator. They leave out the longitudinal shift, anharmonicity and the rest of the zone, so they can't show that a crystal is stable. Against 15 or more crystals' measurements, r²SCAN's and HSE06's highest frequency was typically 2 or 3% off, more if soft. Our DFT code gives the force constants, or VASP the forces on displaced atoms, from which our own scripts take them. The scripts impose the crystal's symmetry and the acoustic sum rule, and find the modes."}, "notes": ["VASP calculated the vibrations at Γ from displacements in BEEF-vdW, for the relaxed crystal, in its magnetic order."], "values": {"lowest_optical_vibration_at_Γ_in_cm⁻¹": 187, "highest_vibration_at_Γ_without_the_longitudinal_shift_in_cm⁻¹": 519}, "structure": {"origin_choice": 2, "cell": {"a": 3.004, "b": 4.128, "c": 2.88}, "sites": [["Cr", "2a", 0.25, 0.25, 0.2122], ["N", "2b", 0.25, 0.75, 0.2823]], "relaxed_in": "BEEF-vdW", "starting_structure": "a measured one from the Crystallography Open Database"}, "notes_on_the_results": {"notes": ["Optical vibrations at Γ in cm⁻¹, each with the element that has the largest share of its kinetic energy: 187 (79% N), 207 (94% Cr), 210 (99% Cr), 268 (99% Cr), 339 (79% N), 362 (99% N), 403 (79% N), 452 (94% N), 519 (99% N).", "Each element's frequency in cm⁻¹, if one of its atoms moved in every primitive cell, all in step, with the other atoms held, as a root mean square over sites and directions: Cr 199 and N 374. That leaves out the forces between an atom and its own copies, the nearest 2.9 Å away, so an atom that moved alone could be far faster. The root mean square of all the frequencies at Γ, with the three acoustic ones as zero, is 299 cm⁻¹."]}, "run_times": {"this_calculation": ["VASP, BEEF-vdW forces in one displaced cell for Γ phonons, 6 runs (8 atoms, 1,260 k-points, spin-polarised): 4.7 to 20 min each on 16 vCPUs, summing to 62 min."]}}